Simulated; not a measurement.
{"formula": "SrSO4", "space_group": "Pnma", "property": "relaxed structure and ground state", "method": {"name": "MS2", "program": "VASP 6.6.1", "in_general": "The crystal is relaxed with density functional theory in VASP, a plane-wave PAW code, using MS2, a meta-GGA functional, with spin. DFT starts from a learned potential's guess (PET-MAD or PET-OMat) where that lies near the starting structure, and from the starting structure too where the guess goes far. A few collinear magnetic orders are tried wherever a moment survives, and the relaxation keeps the starting symmetry unless such an order lowers it. All this is at 0 K, for perfectly ordered crystals, without zero-point energy, spin–orbit coupling, a Hubbard U or long-range dispersion forces. VASP gives the energies, forces and stresses, and our own optimiser moves the atoms and the cell, with the stress corrected for the finite cutoff. In our tests, runs on one structure settled in states up to 0.17 eV per atom apart, and volumes were up to 8% too small."}, "structure": {"cell": {"a": 8.367, "b": 5.348, "c": 6.878}, "sites": [["Sr", "4c", 0.1838, 0.25, 0.1565], ["S", "4c", 0.0631, 0.25, 0.6841], ["O", "4c", 0.195, 0.25, 0.5415], ["O", "4c", 0.4058, 0.25, 0.9086], ["O", "8d", 0.0788, 0.0248, 0.8106]], "relaxed_in": "MS2", "starting_structure": "a measured one from the Crystallography Open Database", "before_relaxation": {"space_group": "Pnma", "cell": {"a": 8.355, "b": 5.346, "c": 6.867}, "sites": [["Sr", "4c", 0.1839, 0.25, 0.1582], ["S", "4c", 0.062, 0.25, 0.685], ["O", "4c", 0.1929, 0.25, 0.5418], ["O", "4c", 0.4048, 0.25, 0.9077], ["O", "8d", 0.0778, 0.0256, 0.8107]]}}, "values": {"volume_Å3_per_atom": 12.82, "density_g_per_cm3": 3.96, "formation_energy_eV_per_atom": -2.279, "band_gap_eV": 6.64, "least_direct_gap_eV": 6.71, "magnetic_order": "none"}, "measured": ["Measured at an unlisted temperature: a = 8.355 Å, b = 5.346 Å and c = 6.867 Å (Jacobsen et al., The Canadian Mineralogist 36, 1053, 1998; COD 9004483). The relaxed volume is 0.3% larger. In the measured cell, the relaxed fractional coordinates put every atom within 0.02 Å of its measured place."], "notes_on_the_results": {"notes": ["Relaxed SrSO₄: space group Pnma, 24 atoms in the primitive cell, 12.82 Å³ per atom, 3.96 g/cm³", "Neighbours: Sr has 10 O at 2.52 to 2.97 Å [2 more O at 3.27 Å]. S has 4 O (1 at 1.46, 1 at 1.48 and 2 at 1.49 Å). O1 has 1 S at 1.48 Å and 3 Sr (1 at 2.65 and 2 at 2.97 Å). O2 has 1 S at 1.46 Å and 1 Sr at 2.52 Å. O3 has 1 S at 1.49 Å and 3 Sr (1 at 2.65, 1 at 2.69 and 1 at 2.81 Å).", "Formation energy: −2.279 eV per atom, from fcc Sr (space group Fm-3m), orthorhombic S₈ (space group Fddd) and O₂ molecules.", "Magnetism: no moments survive from a start with parallel spins.", "Band gap (MS2): 6.64 eV, indirect, from a point near k = (0, 0, 0.3) to Γ. At their nearest, the two edges' k-points lie 0.27 Å⁻¹ apart. The least direct gap is 6.71 eV, at Γ. Here k is in the reciprocal axes of the conventional cell."]}, "run_times": {"this_calculation": ["VASP, MS2 single point, 2 runs (24 atoms): 7.1 min (24 k-points, spin-polarised, light settings) and 7.9 min (72 k-points) on 4 vCPUs (AMD EPYC).", "The learned potential PET-OMat, finite-difference Hessian to precondition DFT's relaxation (24 atoms): 11 s on 4 vCPUs (AMD EPYC).", "VASP, MS2 relaxation (24 atoms, 24 k-points, 3 steps): 3.2 min on 16 vCPUs (Intel Xeon).", "VASP, MS2 single point with band energies (24 atoms, 36 k-points, bands at 104 k-points): 8.7 min on 16 vCPUs (Intel Xeon).", "Together these used 4.2 vCPU-hours."]}}